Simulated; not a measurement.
{"formula": "KSe3", "space_group": "C2", "property": "Seebeck coefficient against doping and temperature", "of": {"carriers": "holes"}, "method": {"name": "Boltzmann equation at a constant relaxation time, on r²SCAN's bands with spin–orbit coupling and without rVV10", "program": "The DFT code and BoltzTraP2 26.3.1", "known_error": "In our tests on 18 doped crystals with gaps under 1 eV in r²SCAN, it missed 76 measured coefficients by 24 μV/K in the median, and nine in ten by under 100. Our checks add no k-points between the lines that a note describes, so a value can occasionally be off by several times what they show, above all where many bands cross near an edge, as in a supercell."}, "notes": ["Each mass is that of one parabolic band with as many holes and the same conductivity or Seebeck coefficient. Those are of the holes alone, and count the undoped crystal's own among them.", "The values without an axis are for grains of all orientations side by side. In so low a symmetry the axes are the conductivity's principal ones, which are found anew at each doping and temperature.", "While one sign of carrier conducts, the coefficient depends on how the relaxation time changes with energy, and not on its length. The second set of values has scattering in proportion to the density of states, which in doped crystals missed measurements by more, nearly always falling short, and sometimes had the wrong sign.", "The highest power factor is sought among the dopings of 10¹⁷ to 10²¹ per cm³ that give the coefficient the carriers' own sign, and leave the Fermi level within 0.5 eV of the gap.", "Doping only moves the Fermi level in the static crystal's bands, which is crude at 10²¹ per cm³. Phonon drag and polarons are left out, and whether the crystal can be so doped or so heated isn't calculated."], "caution": "Some of these results are doubtful; see the notes after them.", "structure": {"cell": {"a": 11.207, "b": 5.376, "c": 8.107, "beta": 95.52}, "sites": [["K", "4c", 0.0728, 0, 0.2547], ["Se", "4c", 0.1349, 0.5089, 0.7045], ["Se", "4c", 0.1113, 0.4958, -0.0078], ["Se", "4c", 0.1966, 0.91, 0.6355]], "relaxed_in": "r²SCAN+rVV10", "starting_structure": "a calculated one from the Materials Project"}, "values": {"net_doping_per_cm3": [1e+18, 1e+19, 1e+20, 1e+21], "seebeck_coefficient_microvolt_per_K": {"300 K": [480, 285, 118, 37], "600 K": [528, 382, 197, 74], "900 K": [-5, 339, 253, 102]}, "seebeck_coefficient_with_scattering_by_density_of_states_microvolt_per_K": {"300 K": [424, 230, 70, -7], "600 K": [476, 316, 132, 5], "900 K": [96, 305, 179, 25]}, "seebeck_coefficient_by_axis_microvolt_per_K": {"best conducting": {"300 K": [477, 282, 117, 32], "600 K": [539, 381, 196, 65], "900 K": [-135, 358, 249, 93]}, "second": {"300 K": [486, 291, 123, 43], "600 K": [567, 392, 207, 85], "900 K": [251, 410, 266, 112]}, "third": {"300 K": [475, 280, 109, 38], "600 K": [408, 363, 176, 78], "900 K": [4, 129, 232, 110]}}, "conductivity_over_relaxation_time_1e18_per_ohm_m_s": {"300 K": [0.032, 0.32, 2.9, 18], "600 K": [0.029, 0.27, 2.5, 17], "900 K": [0.15, 0.27, 2.1, 15]}, "conductivity_over_relaxation_time_by_axis_1e18_per_ohm_m_s": {"best conducting": {"300 K": [0.051, 0.5, 4.5, 29], "600 K": [0.045, 0.42, 3.9, 26], "900 K": [0.23, 0.4, 3.3, 23]}, "second": {"300 K": [0.031, 0.3, 2.9, 21], "600 K": [0.029, 0.27, 2.6, 20], "900 K": [0.11, 0.27, 2.3, 18]}, "third": {"300 K": [0.015, 0.15, 1.3, 4.6], "600 K": [0.013, 0.11, 1.0, 5.0], "900 K": [0.11, 0.13, 0.81, 4.9]}}, "undoped_seebeck_coefficient_microvolt_per_K": {"300 K": -195, "600 K": -119, "900 K": -85}, "undoped_seebeck_coefficient_with_scattering_by_density_of_states_microvolt_per_K": {"300 K": -281, "600 K": -9, "900 K": 33}, "undoped_seebeck_coefficient_by_axis_microvolt_per_K": {"best conducting": {"300 K": -357, "600 K": -293, "900 K": -246}, "second": {"300 K": -280, "600 K": -54, "900 K": 187}, "third": {"300 K": 284, "600 K": 226, "900 K": 14}}, "undoped_conductivity_over_relaxation_time_1e18_per_ohm_m_s": {"300 K": 7e-06, "600 K": 0.01, "900 K": 0.15}, "undoped_conductivity_over_relaxation_time_by_axis_1e18_per_ohm_m_s": {"best conducting": {"300 K": 1.1e-05, "600 K": 0.016, "900 K": 0.24}, "second": {"300 K": 5.4e-06, "600 K": 0.0075, "900 K": 0.11}, "third": {"300 K": 4.7e-06, "600 K": 0.0069, "900 K": 0.1}}, "undoped_carriers_of_each_sign_per_cm3": {"300 K": 93000000000000.0, "600 K": 1.7e+17, "900 K": 3e+18}, "fermi_level_below_the_valence_band_top_eV": {"300 K": [-0.08, -0.02, 0.07, 0.29], "600 K": [-0.22, -0.1, 0.04, 0.27], "900 K": [-0.29, -0.21, -0.02, 0.24]}, "conductivity_mass_in_electron_masses": {"300 K": [0.88, 0.89, 0.98, 1.6], "600 K": [1.0, 1.0, 1.1, 1.7], "900 K": [1.3, 1.3, 1.3, 1.8]}, "seebeck_mass_in_electron_masses": {"300 K": [0.9, 0.9, 0.95, 1.2], "600 K": [0.97, 0.98, 1.0, 1.3], "900 K": [null, 1.1, 1.1, 1.2]}, "highest_power_factor_over_relaxation_time_1e10_W_per_m_K2_s": {"300 K": 4.0, "600 K": 11, "900 K": 18}, "doping_at_that_power_factor_per_cm3": {"300 K": 7e+19, "600 K": 2e+20, "900 K": 4e+20}, "seebeck_coefficient_at_that_power_factor_microvolt_per_K": {"300 K": 136, "600 K": 140, "900 K": 150}, "gap_of_these_bands_eV": 0.63}, "ground_state": {"method": "r²SCAN+rVV10", "program": "dft", "energy_above_hull_meV_per_atom": 67, "magnetic_order": "none"}, "notes_on_the_results": {"notes": ["The undoped crystal's own electrons and holes change the coefficient by 10 μV/K or more up to 10¹⁸ per cm³ at 600 K and up to 10¹⁹ at 900 K, and the second set's often at heavier doping and lower temperature too. Those values, of which some even have their sign reversed, hang on the gap, and on giving electrons and holes the same relaxation time. r²SCAN usually makes a gap too narrow. HSE06 gives these bands a gap of 1.12 eV.", "The bands have a gap of 0.63 eV, against a gap of 0.67 eV without spin–orbit coupling.", "Within 0.3 eV of their top, the valence bands have maxima at the zone-boundary point k = (1, 0, −0.5) (one valley). Here k is in the reciprocal axes of the conventional cell. Valleys with a barrier of under 15 meV between them count as one. Where two bands cross, the interpolation can make the crossing look like a valley.", "The sums count the calculated bands' states within 1.2 eV of the band edges, with BoltzTraP2's limit on the Fermi function's argument (fd._FD_XMAX) set to 60. For the second set, our script finds the mean squared velocity at each energy in bins of 0.005 meV, on up to eight randomly shifted k-meshes.", "BoltzTraP2 interpolated the bands from 1,125 k-points that symmetry leaves distinct, and misses further points near the edges by about 1 meV. The crystal's lattice planes lie up to 8.1 Å apart, so each k-point near a band edge was put on a line of 12 across the zone, at right angles to those planes. As a check, the sums were repeated with lines of half as many, and with a Fourier series that is smoother from one line to the next, each time with other random shifts. That changes the given tables of Seebeck coefficients and conductivities by 1% or less, with a coefficient's size taken as at least 86 μV/K and at most 500. A Seebeck mass is also null where the coefficient is under 10 μV/K in size.", "The undoped values hang on the gap, and the coefficient above all on the assumption that electrons and holes have the same relaxation time. At 900 K the two sets disagree even in its sign, so the bands alone don't settle it. At 300 K they hold only for a perfect crystal, since a real one's defects can outnumber so few carriers.", "The remaining notes are on the crystal's structure and ground state.", "The crystal's relaxation moved far from the starting structure.", "Another structure of this formula, one built by analogy with a form of KS₃, in space group P2_1/c, lies 55 meV per atom below the crystal.", "At its size, the gap in r²SCAN+rVV10 is typically 20 to 40% too narrow, by our tests, and can be under half the real one."]}, "run_times": {"this_property": ["r²SCAN single point, 2 runs (8 atoms): 9 s (50 k-points) and 19 s (180 k-points) on 4 vCPUs (AMD EPYC).", "r²SCAN single point with band energies (8 atoms, 96 k-points, bands at 156 k-points): 16 s on 16 vCPUs (AMD EPYC).", "r²SCAN single point with band energies (8 atoms, 96 k-points, bands at 14 k-points): 18 s on 4 vCPUs (AMD EPYC).", "r²SCAN+SOC single point with band energies, 3 runs (8 atoms, 72 k-points): from 27 s (bands at 53 k-points) to 57 s (bands at 197 k-points) on 16 vCPUs (Intel Xeon), summing to 2.1 min.", "r²SCAN+SOC single point with band energies, 4 runs (8 atoms, 72 k-points): from 79 s (bands at 204 k-points) to 2.4 min (bands at 205 k-points) on 16 vCPUs (Intel Xeon), summing to 8.0 min.", "BoltzTraP2, band interpolation and Boltzmann transport, 3 runs (8 atoms, 14 bands): from 28 s (795 irreducible k-points) to 35 s (1,125 irreducible k-points) on 4 vCPUs (AMD EPYC), summing to 93 s.", "BoltzTraP2, band interpolation and search for valleys (8 atoms, 14 bands, 314 irreducible k-points): 3 s on 4 vCPUs (Intel Xeon).", "Together these used 2.9 vCPU-hours."]}}